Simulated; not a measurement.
{"formula": "Ag8AuTe6", "space_group": "R-3", "property": "orbital make-up of the electronic states", "method": {"name": "r²SCAN+rVV10, with Löwdin's projections of the states", "program": "our DFT code", "known_error": "In our tests on 61 crystals, our DFT code and VASP agreed within 0.05 eV on a centre and 1 point on a share nine times in ten, but another choice of orbitals often changes a share by 10 to 60% of itself, and typically moves a centre by 0.1 eV, or by 0.3 for an early metal's d and 0.7 for a metal's p."}, "notes": ["Our DFT code projects the states on free atoms' orbitals, made orthogonal by Löwdin's method, and our own script averages over energy, so counts and shares are approximate.", "A shell's centre is the mean energy of the middle 80% of its filled states, over all its element's atoms, and its marks are the means around their 10% and 90% points. Its count includes its share of the bonds, so a formally empty shell has one too.", "Energies are from the Fermi level, and states are counted down to −12 eV, or −17 for Te 5s and Te 5p. A shell may have gaps between its marks, so its centre is a mean and needn't be a level. Weight in a distant band can pull a mark far out, and the centre too.", "Densities of states are of both spins, and are converged to about 5%, except beside narrow peaks and in dips. Those at the Fermi level are averaged over about 0.1 eV, so beside a steep edge they take in its tail.", "The rest of the states lies in shells that aren't named, such as most elements' outer s, or in no orbital, as between the atoms. Most metals' empty p shells aren't projected on, so their neighbours' counts and shares take in part of that weight.", "These states are calculated without spin–orbit coupling, which would split Au 5d and Te 5p."], "values": {"filled_shells": {"Ag 4d": {"electrons_per_atom": 9.9, "centre_eV": -4.73, "lower_mark_eV": -5.9, "upper_mark_eV": -3.4}, "Au 5d": {"electrons_per_atom": 9.6, "centre_eV": -4.65, "lower_mark_eV": -5.8, "upper_mark_eV": -3.0}, "Te 5s": {"electrons_per_atom": 1.9, "centre_eV": -11.37, "lower_mark_eV": -12.1, "upper_mark_eV": -6.3}, "Te 5p": {"electrons_per_atom": 4.5, "centre_eV": -2.89, "lower_mark_eV": -5.9, "upper_mark_eV": -0.6}}, "states_at_the_fermi_level_per_eV_per_atom": 0.38, "mean_states_per_eV_per_atom_in_ranges_from_the_fermi_level": {"−1.5 to 0 eV": 0.48, "−0.3 to 0 eV": 0.37, "0 to 0.3 eV": 0.43, "0 to 1.5 eV": 0.22}, "shares_at_the_fermi_level_percent": {"Te 5p": 73, "Ag 4d": 10, "Au 5d": 8, "Te 5s": 1, "the rest": 8}, "states_at_the_fermi_level_per_eV_per_atom_of_its_element": {"Ag 4d": 0.071, "Au 5d": 0.44, "Te 5s": 0.012, "Te 5p": 0.69}}, "structure": {"cell": {"a": 7.378, "c": 22.991}, "sites": [["Ag", "6c", 0, 0, 0.4289], ["Ag", "18f", 0.0364, 0.261, 0.1441], ["Au", "3a", 0, 0, 0], ["Te", "18f", 0.0192, 0.6454, 0.3992]], "relaxed_in": "r²SCAN+rVV10", "starting_structure": "a calculated one from the Alexandria database"}, "ground_state": {"method": "r²SCAN+rVV10", "program": "our DFT code", "energy_above_hull_meV_per_atom": 74, "magnetic_order": "none"}, "notes_on_the_results": {"notes": ["Within 1.5 eV of the Fermi level the density of states, per eV and atom and averaged over about 0.1 eV, is highest (0.73) at the lower end of that range. Within 1.5 eV of the Fermi level it is lowest (0.038) at +0.80 eV."]}, "run_times": {"this_property": ["Our DFT code, r²SCAN+rVV10 single point with density of states (15 atoms, 6×6×6 k-mesh, 11×11×11 k-mesh for the density of states): 2.4 min on 16 vCPUs (Intel Xeon)."]}}